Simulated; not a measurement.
{"formula": "LiAg2US4", "space_group": "P2/m", "property": "orbital make-up of the electronic states", "method": {"name": "r²SCAN, with Löwdin's projections of the states", "program": "our DFT code", "known_error": "In our tests on 61 crystals, our DFT code and VASP agreed within 0.05 eV on a centre and 1 point on a share nine times in ten, but another choice of orbitals often changes a share by 10 to 60% of itself, and typically moves a centre by 0.1 eV, or by 0.3 for an early metal's d and 0.7 for a metal's p."}, "notes": ["Our DFT code projects the states on free atoms' orbitals, made orthogonal by Löwdin's method, and our own script averages over energy, so counts and shares are approximate.", "A shell's centre is the mean energy of the middle 80% of its filled states, over all its element's atoms, and its marks are the means around their 10% and 90% points. Its count includes its share of the bonds, so a formally empty shell has one too.", "Energies are from the valence-band top, and states are counted down to −12 eV, or −17 for U 6d and S 3p. A shell may have gaps between its marks, so its centre is a mean and needn't be a level. Weight in a distant band can pull a mark far out, and the centre too.", "In reality the 5f states of U are much changed by spin–orbit coupling and by correlation, which are left out, so their figures are only a rough guide.", "The shares of the highest filled and the lowest empty state are means over any states that are degenerate with them. Those within 0.3 eV can differ, since a flatter band nearby can outweigh that state.", "The rest of the states lies in shells that aren't named, such as most elements' outer s, or in no orbital, as between the atoms. Most metals' empty p shells aren't projected on, so their neighbours' counts and shares take in part of that weight.", "The d shell of U is wide enough to take in part of the neighbours' states, so its weight in the filled states can be too high.", "The remaining notes are on the crystal's structure and ground state.", "A partly filled 5f shell has several states in r²SCAN, and a calculation can end in one that is up to 0.1 eV per atom above the lowest, with another gap and another ranking of the magnetic orders.", "The ground state's moments on uranium are the spins alone, without the orbital moments that spin–orbit coupling brings. The real moments on uranium, and their order, may be quite different, or they may vanish.", "r²SCAN puts the filled 5f levels of uranium too high and the empty ones too low, so the real gap may be much wider than r²SCAN's.", "The ground state's two gaps alone don't show whether spin–orbit coupling has inverted the bands.", "With spin–orbit coupling a gap in r²SCAN is usually too narrow, unless the bands are inverted, so it needn't be nearer the real one than the gap without.", "r²SCAN can choose the wrong magnetic order, or give one to a crystal that really has none."], "structure": {"cell": {"a": 6.313, "b": 4.037, "c": 6.53, "beta": 107.36}, "sites": [["Li", "1a", 0, 0, 0], ["Ag", "1e", 0.5, 0.5, 0], ["Ag", "1g", 0.5, 0, 0.5], ["U", "1f", 0, 0.5, 0.5], ["S", "2m", 0.2289, 0, 0.7387], ["S", "2n", 0.2373, 0.5, 0.2449]], "relaxed_in": "r²SCAN", "starting_structure": "a calculated one from the Alexandria database"}, "values": {"filled_shells": {"Ag 4d": {"electrons_per_atom": 9.8, "centre_eV": -3.59, "lower_mark_eV": -4.7, "upper_mark_eV": -1.8}, "U 6d": {"electrons_per_atom": 2.6, "centre_eV": null, "lower_mark_eV": null, "upper_mark_eV": -1.9}, "U 5f": {"electrons_per_atom": 2.9, "centre_eV": -1.44, "lower_mark_eV": -3.3, "upper_mark_eV": -0.7}, "S 3p": {"electrons_per_atom": 4.6, "centre_eV": -3.09, "lower_mark_eV": -5.0, "upper_mark_eV": -1.0}}, "shares_within_0.3_eV_of_the_valence_band_top_percent": {"S 3p": 68, "Ag 4d": 24, "U 5f": 5, "U 6d": 1, "the rest": 2}, "shares_within_0.3_eV_of_the_conduction_band_bottom_percent": {"U 5f": 83, "S 3p": 9, "U 6d": 3, "Ag 4d": 2, "the rest": 4}, "shares_of_the_highest_filled_state_percent": {"S 3p": 74, "Ag 4d": 24, "U 6d": 1, "the rest": 1}, "shares_of_the_lowest_empty_state_percent": {"U 5f": 78, "U 6d": 8, "S 3p": 7, "Ag 4d": 1, "the rest": 5}}, "ground_state": {"method": "r²SCAN", "program": "our DFT code", "energy_above_hull_meV_per_atom": 25, "magnetic_order": "antiferromagnetic"}, "notes_on_the_results": {"notes": ["Part of U 6d lies far down, among the s bands, which pull its lower mark down to −13.0 eV, and can pull its centre too, which comes out at −5.44 eV, so neither is given as a value."]}, "run_times": {"this_property": ["Our DFT code, r²SCAN single point with density of states (16 atoms, 100 k-points, 567-point k-mesh for the density of states, spin-polarised): 45 s on 16 vCPUs (AMD EPYC)."]}}